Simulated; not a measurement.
{"formula": "PuPb3", "space_group": "Pm-3m", "property": "magnetic ground state among collinear orders", "method": {"name": "r²SCAN", "program": "dft", "known_error": "On compounds of Ce, Yb and the actinides in our tests, it told rightly whether a magnet has a net moment or is an antiferromagnet in 29 of 41, and gave moments to 30 of 43 that have no magnetic order."}, "notes": ["The moments are spins alone, and a site's is that within a sphere whose radius is about 0.4 of its atom's shortest bond.", "The values with spin–orbit coupling rest on a further run, with no atom moved and the spins started along c. All the others leave it out.", "A partly filled 5f shell has several states in r²SCAN, and a calculation can end in one that is up to 0.1 eV per atom above the lowest, with another gap and another ranking of the magnetic orders. In our tests, r²SCAN's volumes for metals with moments on plutonium ran from 6% too small to 10% too large.", "The moments on plutonium are the spins alone, without the orbital moment, which opposes the spin and is usually as large or larger. The real moments on plutonium, and their order, may be quite different, and in many such metals they vanish. With five 5f electrons plutonium's real moment is about 1 μB at most, and with six it is zero, so a larger spin here doesn't mean a larger real moment.", "The fillings of the 5f orbitals in these states weren't compared, so some of the difference between them may not be a coupling of the spins.", "DFT can miss strong correlation in the 5f bands of plutonium, so the real states at the Fermi level may be quite different.", "r²SCAN can give a metal moments that are too large, or that the real one lacks, and can choose the wrong order."], "caution": "Some of these results are doubtful; see the notes after them.", "values": {"magnetic_order": "antiferromagnetic", "kind_of_order_is_decided_in_this_method": true, "net_moment_μB_per_formula_unit": 0.0, "site_moments_μB": {"Pu": [5.41, -5.41]}, "with_spin_orbit": {"sizes_of_spin_moments_μB": {"Pu": 5.16}}, "without_it_on_the_same_k_points": {"sizes_of_spin_moments_μB": {"Pu": 5.41}}, "list_of_orders": [{"order": "the ground state's order (spins opposed in 1/3 of the Pu–Pu pairs at 4.86 Å)", "energy_meV_per_magnetic_atom": -51}, {"order": "spins opposed in all of the Pu–Pu pairs at 4.86 Å", "energy_meV_per_magnetic_atom": -48}, {"order": "spins opposed in 2/3 of the Pu–Pu pairs at 4.86 Å", "energy_meV_per_magnetic_atom": -42}, {"order": "parallel spins", "energy_meV_per_magnetic_atom": 0}]}, "structure": {"cell": {"a": 4.863}, "sites": [["Pu", "1a", 0, 0, 0], ["Pb", "3c", 0, 0.5, 0.5]], "relaxed_in": "r²SCAN", "starting_structure": "a measured one from the Crystallography Open Database"}, "ground_state": {"method": "r²SCAN", "program": "dft", "energy_above_hull_meV_per_atom": 0}, "notes_on_the_results": {"notes": ["By their coarse meshes of k-points, the list's energies can be several meV off.", "Spins are opposed in 1/3 of the Pu–Pu pairs at 4.86 Å and in 2/3 at 6.88 Å. The spins form alternating (100) layers, 4.9 Å apart.", "This is the lowest state found from four collinear starts. The list's distances and energies, per Pu, are from rougher runs with fewer k-points, on the structure relaxed from parallel spins. With the full k-points, and relaxed only where that promised a gain, this state lies 48 meV per Pu below parallel spins. Relaxing this order promised next to no gain, so its structure is the one to which the parallel start relaxed."]}}